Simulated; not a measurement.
{"formula": "BaCuScTe2Se", "space_group": "Cmcm", "property": "band gap under pressure", "method": {"name": "r²SCAN+rVV10, from cells of slightly less and more volume with the shape and atoms relaxed, at 0 K", "program": "dft", "known_error": "In our tests of r²SCAN on nine mostly stiff crystals without moments, the gap's dE/d ln V was on average 1.0 eV from the measured one and its dE/dP 7 meV per GPa, though a soft crystal's error per GPa can be many times that."}, "notes": ["The slopes leave out spin–orbit coupling, which can change them.", "The remaining notes are on the crystal's structure and ground state.", "r²SCAN+rVV10 puts Cu's and Ag's filled d levels too high, so such a compound's gap is typically 0.6 to 1.1 eV too narrow, and can close.", "With spin–orbit coupling a gap in r²SCAN+rVV10 is usually too narrow, so it needn't be nearer the real one than the gap without."], "values": {"gap_slope_with_pressure_meV_per_GPa": -44.4, "gap_slope_with_log_volume_eV": 2.24, "least_direct_gap_slope_with_log_volume_eV": 1.41, "hydrostatic_bulk_modulus_GPa": 50.5}, "structure": {"cell": {"a": 4.225, "b": 14.522, "c": 10.556}, "sites": [["Ba", "4c", 0, 0.2656, 0.25], ["Cu", "4c", 0, 0.5277, 0.25], ["Sc", "4a", 0, 0, 0], ["Te", "8f", 0, 0.3652, 0.5535], ["Se", "4c", 0, 0.9393, 0.25]], "relaxed_in": "r²SCAN+rVV10", "starting_structure": "a calculated one from the Open Quantum Materials Database"}, "ground_state": {"method": "r²SCAN+rVV10", "program": "dft", "energy_above_hull_meV_per_atom": 4, "band_gap_eV": 0.52, "band_gap_with_spin_orbit_eV": 0.38, "magnetic_order": "none"}, "notes_on_the_results": {"notes": ["With 2% less and more volume (steps of 0.02 in ln V), and the shape and atoms relaxed, the pressure changes by +1.06 and −0.96 GPa, which is a bulk modulus of 50.5 GPa. Each 1% of volume changes a by 0.31%, b by 0.42% and c by 0.26%.", "The r²SCAN+rVV10 gap changes by −46 meV when squeezed and by +44 meV when stretched, so dE/d ln V is 2.24 eV and dE/dP is −44.4 meV per GPa.", "The least direct gap changes by −29 meV when squeezed and by +28 meV when stretched, so its dE/d ln V is 1.41 eV and its dE/dP is −27.8 meV per GPa."]}, "run_times": {"this_property": ["r²SCAN+rVV10 relaxation in a fixed cell, 6 runs (12 atoms, 144 k-points): from 11 s (1 step) to 23 s (4 steps) on 16 vCPUs (AMD EPYC), summing to 1.8 min.", "r²SCAN+rVV10 single point with band energies, 3 runs (12 atoms, bands at 54 k-points): from 12 s to 15 s (both of those: 96 k-points) on 16 vCPUs (AMD EPYC), summing to 41 s.", "Together these used 39 vCPU-minutes."]}}